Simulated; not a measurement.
{"property": "capture of carriers at a defect's level", "host": "Hf₀.₅Zr₀.₅O₂ in hafnia's polar orthorhombic form, with Hf and Zr in alternate (001) planes", "formula": "HfZrO4", "space_group": "Pc", "defect": "Al on a site of Zr next to La on a site of Hf", "symbol": "Al_Zr–La_Hf", "level": "(+2/+1)", "method": "Every value is calculated by DFT, and not measured, in our plane-wave PAW DFT code. Each is under its method's name: the screened hybrid HSE06; DD-r²SCAN, which is r²SCAN with a share of 1/ε∞ = 0.205 of unscreened exact exchange; the middle-range hybrid HISS; or plain r²SCAN, whose gap is too narrow. The cell has 144 sites, on r²SCAN's lattice, with one mean-value k-point and smooth cutoffs centred on 510 eV (HSE06 and HISS) and 540 eV (DD-r²SCAN and r²SCAN). Each charge's start came from a search of many sites, shapes and spins in r²SCAN and HSE06, on an earlier build. HSE06 relaxed those starts. To find two states that a downhill path joins, one charge's structure is then given the other charge and relaxed. Each method relaxed both states at those spins, and followed each along the line through the minima, with closed shells kept unpolarised. Lower electronic states were searched for at both minima's structures, and not at the other points. The points take a looser SCF tolerance than the default, which moved a test's energy by under 0.2 meV. Where the carrier leaves its orbital on the defect, the difference of the two curves is extended as a straight line. Levels have Kumagai and Oba's correction (Phys. Rev. B 89, 195205), and count from that method's own band edges. The ions beyond the cell are added, as a second vibration that a point charge displaces, to the relaxation energies, Huang–Rhys factors, light, barriers and cross-sections. Cross-sections follow Alkauskas, Yan and Van de Walle (Phys. Rev. B 90, 075202), on each method's anharmonic curves. All take HSE06's electron–phonon coupling with the bands within 26 meV of the edge, uncorrected for the cell's charge, and a point charge's Sommerfeld factor at HSE06's harmonic mean mass. That analysis is by our own code. There is no spin–orbit coupling, dispersion term, vibrational entropy or narrowing of the gap by vibrations.", "lab_check": {"result": "This kind missed most of the marks that were set before it was compared with measurements. Only its levels passed. The figures are HSE06's, mostly for Si, Ge and GaN, and no gate oxide or silicon nitride was checked.", "levels": "Passed in HSE06 and DD-r²SCAN, and missed in the other two. 55 of 57 were found, and missed by 0.13 eV on average (10% of the gap), and by up to 0.67. DD-r²SCAN's missed by 0.13, HISS's by 0.18 and r²SCAN's by 0.28. Differences within a host missed by 0.14 eV, which is 90% of their mean size, though those over 0.2 eV had the right sign in 93% of pairs. The only three in oxides (Ga₂O₃ and ZnO) were all about 0.4 eV too shallow (34 to 71% of their depth). HSE06's gaps of GaN and AlN are 8% too narrow, and the other hybrids' 5 to 16% too wide. Oxides' gaps may be further off.", "relaxation_energies": "Missed. 20 were too large by 0.17 eV on average (53% of the measured mean), as an offset and not a factor, and the other hybrids' were larger still. In GaN about 0.07 eV of that comes from how the measured ones are defined. Changes within a host were good to 28%, and those over 0.1 eV had the right sign in 96% of pairs. Ten phonon energies were 37% too low, largely as they leave out the ions beyond the cell.", "light": "Missed. All 16 energies were too low, by 0.45 eV on average (17%; DD-r²SCAN's missed by 12% and HISS's by 11%) and by up to 1.3 in ZnO, though changes over 0.2 eV within a host all had the right sign. Ten widths in GaN were within 11% on average, but their order was unreliable.", "cross_sections": "Missed badly. 30 of 44 got a value. The 16 that release under three times their relaxation energy were off by a median factor of 10, and by up to 10⁵. The other 14 were off by a median factor of about 6,000, and by up to 10¹⁰ or more, nearly all too low, as were all 7 at attractive centres.", "barriers": "Missed. The cross-sections' own had a value for only 11, which missed by 0.02 eV on average, or as much as their size. Of the 16 classical barriers on the curves, 8 were under 0.1 eV, and the rest were 0.12 to 2.3 eV. So a high barrier or a small cross-section here doesn't show that the real capture is slow."}, "known_error": "A random sample, of 69 levels of 25 defects, was repeated in HSE06 in a cell about twice as large, at one k-point. In gaps over 2 eV the levels moved by 0.3% of the gap on average, the relaxation energies by 1.5% of their mean and the barriers by 5% of theirs. In narrower gaps those were 1.3%, 7% and 27%, the last mostly in a few cases. Cross-sections typically moved under twofold, but at worst by over 10⁵ (in Ge). By the later, fuller set of those repeats, about one in nine distances between the minima, and one in seven Huang–Rhys factors, moved by 10% or more. Searching 26 crossings in all coordinates changed their barriers by about 20% of their mean, and lowered 5 by over 0.1 eV. In a small cell, VASP's HSE06 repeated 172 sums of the two relaxation energies to 0.3% of their mean in the wider gaps, and to 0.5% in the narrower. In one more it ended in another electronic state, and was 55% higher. A barrier that rests on an extended curve is rough. Searching 61 defects again, with three times the random moves, found a lower state at 7 of their 183 stable charges (4%).", "definitions": "Q is the mass-weighted distance along the straight line from the higher charge's minimum (x = 0) to the lower's (x = 1). A charge's relaxation energy is its energy at the other's structure above its own minimum. Its phonon energy is from the cell's curvature along Q about that minimum, and its Huang–Rhys factor counts the phonons in its relaxation. A barrier on the curves is the least classical energy at which the two states meet, with the carrier at its band's edge. Tunnelling or a crossing off the line can make a real activation energy far lower, and a repulsive centre's field adds to it. Marcus's is (released − λ)²/4λ, for the mean relaxation energy λ, where the two are within twofold. A capture is inverted if it releases more than the final charge's relaxation energy. Light's energies are vertical ones, between the level and that band's edge. They're given where they lie in the gap and both charges keep the carrier on the defect, and don't show that it glows. A width is at half height, for a Gaussian. It takes one vibration along the line for all those in the cell, and so is narrower than they would give wherever soft and stiff ones both take part. A cross-section is for direct capture by many phonons alone, into one final structure, and is the coefficient over √(3kT/m), with the density-of-states mass. It leaves out capture through excited or hydrogen-like states, other vibrations, Auger capture and light, so a real one can be far larger. The carrier is taken to be in its band, though many oxides trap holes by themselves. A host's atom between the sites, with an empty site beside it, has sometimes just swung aside by about 1 Å, with its bonds whole. A small v is a vacancy.", "notes_with_values_in_HSE06_unless_they_name_another_method": ["In this host HSE06 traps a hole with no defect, about 0.35 eV from its band's edge. So a defect binds one only by as much as its level is deeper than that.", "Some of these results are doubtful; see the notes after them."], "band_gap_eV": {"HSE06": 5.62, "DD-r²SCAN": 6.33, "HISS": 6.49, "r²SCAN": 4.47}, "level_above_valence_band_eV": {"HSE06": 0.45, "DD-r²SCAN": 0.81, "HISS": 0.89, "r²SCAN": -0.13}, "distance_between_the_minima_u½Å": {"HSE06": 3.01, "DD-r²SCAN": 3.02, "HISS": 3.09, "r²SCAN": 2.37}, "longest_move_of_an_atom_Å": {"HSE06": 0.21, "DD-r²SCAN": 0.22, "HISS": 0.23, "r²SCAN": 0.18}, "part_of_each_relaxation_energy_from_ions_beyond_the_cell_eV": 0.29, "states": [{"charge": 2, "net_spin_μB": 2, "structure_in_HSE06": "One Al lies 0.48 Å from a 7-fold site of Zr, with 6 O at 1.83 to 2.05 Å. One La lies on a 7-fold site of Hf, with 8 O at 2.28 to 2.88 Å. Those two atoms are 3.58 Å apart. Of the host's other atoms, these have drawn together: O–O from 2.73 to 1.46 Å. Of the host's other atoms, these have drawn apart: Zr–O from 2.16 to 3.06 Å.", "relaxation_is_a_rough_one_from_an_extended_curve_in": "HSE06, DD-r²SCAN and r²SCAN", "relaxation_energy_eV": {"HSE06": 1.01, "DD-r²SCAN": 1.13, "HISS": 1.25, "r²SCAN": 0.61}, "phonon_energy_meV": {"HSE06": 30, "DD-r²SCAN": 31, "HISS": 32, "r²SCAN": 23}, "Huang_Rhys_factor": {"HSE06": 28.0, "DD-r²SCAN": 31.0, "HISS": 33.0, "r²SCAN": 18.0}}, {"charge": 1, "net_spin_μB": 1, "structure_in_HSE06": "One Al lies 0.49 Å from a 7-fold site of Zr, with 6 O at 1.83 to 2.04 Å. Those two atoms are 3.57 Å apart. Of the host's other atoms, these have drawn together: O–O from 2.73 to 1.46 Å. Of the host's other atoms, these have drawn apart: Zr–O from 2.16 to 3.05 Å.", "relaxation_energy_eV": {"HSE06": 1.5, "DD-r²SCAN": 1.55, "HISS": 1.67, "r²SCAN": 0.88}, "phonon_energy_meV": {"HSE06": 33, "DD-r²SCAN": 33, "HISS": 34, "r²SCAN": 32}, "Huang_Rhys_factor": {"HSE06": 40.0, "DD-r²SCAN": 41.0, "HISS": 44.0, "r²SCAN": 22.0}}], "electron_capture": {"reaction": "Al_Zr–La_Hf(+2) + e⁻ → Al_Zr–La_Hf(+1)", "centre": "attractive", "energy_released_eV": {"HSE06": 5.17, "DD-r²SCAN": 5.52, "HISS": 5.61, "r²SCAN": 4.6}, "barrier_rests_on_an_extended_curve_in": "HSE06, DD-r²SCAN, HISS and r²SCAN", "barrier_on_the_curves_eV": {"r²SCAN": "over 2.5"}, "Marcus's_barrier_eV": {"HSE06": "over 2.5", "DD-r²SCAN": "over 2.5", "HISS": "over 2.5", "r²SCAN": "over 2.5"}, "emitted_light_eV": {"HSE06": 3.67, "DD-r²SCAN": 3.97, "HISS": 3.94, "r²SCAN": 3.72}, "its_width_at_0_K_eV": {"HSE06": 0.61, "DD-r²SCAN": 0.63, "HISS": 0.66, "r²SCAN": 0.46}, "doubts_on_the_cross_section": "In HSE06 the capture releases over three times its relaxation energy, where one vibration gives far too little, and other routes usually take over. An attractive centre often captures much faster through its hydrogen-like states.", "direct_multiphonon_cross_section_at_300_K_cm²": {"HSE06": "under 1e-24", "DD-r²SCAN": "under 1e-24", "HISS": "under 1e-24", "r²SCAN": "under 1e-24"}, "in_HSE06": {"coupling_eV_per_u½Å": 0.017, "coupling_taken_at": "Al_Zr–La_Hf(+2)", "Sommerfeld_factor_at_300_K": 18.0}}, "hole_capture": {"reaction": "Al_Zr–La_Hf(+1) + h⁺ → Al_Zr–La_Hf(+2)", "centre": "repulsive", "energy_released_eV": {"HSE06": 0.45, "DD-r²SCAN": 0.81, "HISS": 0.89, "r²SCAN": -0.13}, "barrier_rests_on_an_extended_curve_in": "DD-r²SCAN, HISS and r²SCAN", "barrier_on_the_curves_eV": {"DD-r²SCAN": 0.03, "HISS": 0.04}, "Marcus's_barrier_eV": {"HSE06": 0.13, "DD-r²SCAN": 0.05, "HISS": 0.06, "r²SCAN": 0.26}, "absorbed_light_that_frees_the_carrier_eV": {"HSE06": 1.95, "DD-r²SCAN": 2.36, "HISS": 2.55, "r²SCAN": 0.74}, "doubts_on_the_cross_section": "The coupling is that of one of several orbitals of nearly the same energy, so the carrier's own may differ.", "direct_multiphonon_cross_section_at_300_K_cm²": {"HSE06": 6.2e-18, "DD-r²SCAN": 1e-16, "HISS": 5.3e-17, "r²SCAN": 9.1e-21}, "its_range_among_the_hybrids_in_decades": 1.2, "in_HSE06": {"coupling_eV_per_u½Å": 0.023, "coupling_taken_at": "Al_Zr–La_Hf(+2)", "Sommerfeld_factor_at_300_K": 0.016, "coefficient_at_300_K_cm³_per_s": 4.6e-11, "cross_section_cm²": {"150 K": 5e-19, "450 K": 2.2e-17}, "its_activation_energy_near_300_K_eV": 0.09}}, "agreement_between_methods": {"the_level_lies": {"in the gap's lower half": "HSE06, DD-r²SCAN and HISS", "outside the gap": "r²SCAN"}, "the_lower_barrier_on_the_curves_is": {"the hole's": "HSE06, DD-r²SCAN, HISS and r²SCAN"}, "the_electron's_capture_is": {"inverted": "HSE06, DD-r²SCAN, HISS and r²SCAN"}, "the_hole's_capture_is": {"not inverted": "HSE06, DD-r²SCAN, HISS and r²SCAN"}, "range_of_λ_among_the_hybrids_as_percent_of_its_mean": 15}, "atoms_in_HSE06": {"orbital_that_takes_the_carrier": "By Löwdin's projections at x = 0.5 and one k-point, which can make like atoms differ, it has 45% on O8 (mostly p), 25% on O13 (mostly p), 6% on O5 (mostly p) and 5% on La1 (mostly p), and 9% on the half of the atoms that is furthest from the defect.", "bonds_and_near_distances_that_change_most_Å_from_+2_to_+1": ["O8–O13 2.10 → 2.43", "O13–Zr2 2.191 → 2.061", "O8–La1 2.350 → 2.242", "O14–Zr1 2.167 → 2.267", "Zr1–O8 2.114 → 2.020", "Hf1–O15 2.051 → 2.126", "O8–Hf1 2.131 → 2.069"], "columns": "atom | place at x = 0, in Å from the defect's middle | move to x = 1, in Å | moments at x = 0 and 1, in μB | Bader charges likewise", "nearest_atoms": ["Al1 | 1.06 0.15 1.43 | 0.00 0.01 0.00 | 0.00 0.00 | 2.59 2.59", "O1 | 2.51 0.94 2.23 | 0.00 0.00 0.00 | 0.00 0.00 | -1.49 -1.50", "O2 | -0.06 1.30 2.40 | -0.01 0.00 0.02 | 0.00 0.00 | -1.47 -1.47", "O3 | 1.37 -1.41 0.38 | 0.01 0.01 0.01 | 0.00 0.00 | -0.79 -0.80", "O4 | 0.70 -0.97 2.98 | 0.00 0.00 0.01 | 0.00 0.00 | -1.45 -1.45", "O5 | 0.32 1.25 -0.03 | 0.03 0.04 0.03 | 0.02 0.00 | -1.46 -1.48", "O6 | -0.08 -1.30 0.53 | 0.01 0.01 0.01 | 0.00 0.00 | -0.83 -0.84", "O7 | -2.50 1.06 -0.14 | -0.01 0.01 0.02 | 0.01 0.01 | -1.36 -1.37", "O8 | -1.95 -2.16 -2.27 | -0.03 0.20 -0.07 | 0.53 0.00 | -1.02 -1.36", "O9 | 0.12 1.37 -2.79 | 0.00 0.02 0.00 | 0.00 0.00 | -1.38 -1.39", "O10 | -2.71 1.01 -2.81 | -0.02 0.03 0.01 | 0.00 0.00 | -1.38 -1.37", "O11 | 0.96 -1.19 -2.38 | 0.01 0.01 0.00 | 0.31 0.34 | -1.16 -1.14", "O12 | 2.13 3.37 0.31 | 0.01 0.02 -0.01 | 0.00 0.00 | -1.35 -1.35", "Hf1 | -3.81 -2.77 -1.42 | 0.12 -0.03 -0.10 | 0.00 0.00 | 2.79 2.79", "Zr1 | -1.34 -2.80 -4.19 | -0.07 0.02 0.10 | 0.00 0.00 | 2.72 2.73", "O13 | -2.65 -4.08 -2.73 | -0.03 -0.16 -0.05 | 0.34 0.00 | -1.17 -1.37", "Zr2 | -4.05 -5.15 -4.03 | 0.01 0.00 0.00 | 0.02 0.00 | 2.74 2.73", "O14 | 0.23 -3.76 -5.34 | 0.00 -0.01 0.02 | 0.00 0.00 | -1.38 -1.39", "O15 | -5.09 -3.78 -0.18 | 0.03 0.02 -0.03 | 0.00 0.00 | -1.38 -1.39"]}, "curves_in_HSE06": {"columns": "x | Q in u½Å | the cell's energy in eV above its own minimum, of Al_Zr–La_Hf(+2) | of Al_Zr–La_Hf(+1). Brackets mark a point that the curve leaves out, as one charge's electrons are changing their state there or before it, and a dash one that wasn't obtained.", "points": ["-1.47 | -4.42 | 2.613 | –", "-1.11 | -3.34 | 1.418 | –", "-0.75 | -2.27 | 0.620 | –", "-0.40 | -1.20 | 0.164 | (1.423)", "0.00 | 0.00 | 0.000 | 1.214", "0.25 | 0.75 | 0.057 | 0.678", "0.50 | 1.50 | 0.212 | 0.299", "0.75 | 2.26 | 0.427 | 0.074", "1.00 | 3.01 | (0.616) | 0.000", "1.34 | 4.04 | (0.750) | 0.138", "1.72 | 5.16 | – | 0.598", "2.10 | 6.31 | – | 1.399", "2.50 | 7.51 | – | 2.600"]}, "host_crystal": {"primitive_cell_Å": ["0.0000 5.0511 0.0000", "-0.0077 0.0000 5.0781", "5.2654 0.0000 -0.0080"], "supercell_matrix": [[-2, 1, -1], [1, -2, -1], [-1, -2, 1]], "nearest_image_Å": 12.5, "means_over_directions_in_r²SCAN": {"optical_permittivity": 4.88, "static_permittivity": 23.6, "mean_longitudinal_optical_phonon_meV": 83}, "masses_of_one_band_and_valley_in_HSE06": {"electron": {"density_of_states": 1.8, "harmonic_mean": 1.8}, "hole": {"density_of_states": 2.5, "harmonic_mean": 1.7}}}, "notes_on_the_results": {"notes_with_values_in_HSE06_unless_they_name_another_method": ["The search for starts, in HSE06 or r²SCAN, met a state well under its own lowest Al_Zr–La_Hf(+2), at this charge or another, in which the host had rearranged further or another defect had formed. That state wasn't taken as a start.", "This Al_Zr–La_Hf(+1) lies 0.49 eV above the lowest that was found at that charge, and so is metastable. The level between the two charges' lowest states is at -0.04 eV from the valence band's edge.", "The search for starts, in HSE06 or r²SCAN, met a state well under its own lowest Al_Zr–La_Hf(+1), at this charge or another, in which the host had rearranged further or another defect had formed. That state wasn't taken as a start.", "In HISS the carrier changes its orbital on the defect between the minima. The curves keep to one orbital, so barriers beyond that change are less sure.", "In r²SCAN the level lies outside the gap, so one of the two charges would give up its carrier to a band.", "With no defect, this host traps two holes in HSE06 as an O–O bond, and this level is little deeper than that, if at all. "]}, "run_times": ["HSE06 relaxation and search for lower electronic states in our DFT code, 4 runs (144 atoms): 34 to 55 s each on one H100.", "HSE06 in our DFT code: both charges' relaxations, the points of both curves, and the searches for lower electronic states (144 atoms): 300 s on one H100.", "HSE06 relaxation of the perfect supercell, and band edges in the primitive cell, in our DFT code (144 atoms): 24 s on one H200.", "HSE06 electron–phonon couplings with the band edges in our DFT code (144 atoms): 201 s on one H100.", "DD-r²SCAN in our DFT code: both charges' relaxations, the points of both curves, and the searches for lower electronic states (144 atoms): 358 s on one H100.", "DD-r²SCAN relaxation of the perfect supercell, and band edges in the primitive cell, in our DFT code (144 atoms): 24 s on one H200.", "HISS in our DFT code: both charges' relaxations, the points of both curves, and the searches for lower electronic states (144 atoms): 358 s on one H100.", "HISS relaxation of the perfect supercell, and band edges in the primitive cell, in our DFT code (144 atoms): 34 s on one H200.", "r²SCAN in our DFT code: both charges' relaxations, the points of both curves, and the searches for lower electronic states (144 atoms): 1,575 s on 32 vCPUs (AMD EPYC 9755).", "r²SCAN relaxation of the perfect supercell, and band edges in the primitive cell, in our DFT code (144 atoms): 17 s on 32 vCPUs (AMD EPYC)."]}